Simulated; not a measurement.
{"formula": "Ta4C3", "space_group": "C2/m", "property": "Bader charges", "method": {"name": "r²SCAN, with Bader's analysis of the density", "program": "our DFT code", "known_error": "In our tests on over 100 crystals, our DFT code's and VASP's mean charges of an element differed by 0.01 e in the median, and by about 0.3 e at most, in perchlorates, where our DFT code's match a calculation with all the electrons."}, "notes": ["Sites are numbered by element in the order of the structure's list, and are given only where an element's atoms differ by 0.05 e or more.", "A Bader charge is not an oxidation state: in a salt it's usually smaller, and in an alloy it also counts how the atoms share the space.", "Our own script averages the atoms' charges, and gives any maximum of the density on a bond between two like atoms of a non-metal or metalloid to those atoms.", "Electrons between the atoms, as in an electride, count as an atom's unless the density has a maximum there.", "The values leave out spin–orbit coupling."], "caution": "The crystal's structure or ground state is in some doubt; see the notes after the results.", "values": {"mean_charges_e": {"Ta": 1.47, "C": -1.96}, "charges_of_unlike_sites_e": {"Ta1": 1.33, "Ta2": 1.61}, "mean_basin_volumes_Å3": {"Ta": 13.3, "C": 11.0}}, "structure": {"cell": {"a": 11.506, "b": 3.114, "c": 5.446, "beta": 117.92}, "sites": [["Ta", "4i", 0.1245, 0, 0.4556], ["Ta", "4i", 0.3737, 0, 0.0352], ["C", "2a", 0, 0, 0], ["C", "4i", 0.2617, 0, 0.2646]], "relaxed_in": "r²SCAN", "starting_structure": "a calculated one from the Alexandria database"}, "ground_state": {"method": "r²SCAN", "program": "our DFT code", "energy_above_hull_meV_per_atom": 94, "magnetic_order": "none"}, "notes_on_the_results": {"notes": ["The remaining notes are on the crystal's structure and ground state.", "The crystal lies 94 meV per atom above another structure of this formula, one from our own calculations in space group R-3m."]}, "run_times": {"this_property": ["Our DFT code, r²SCAN single point with Bader charges (7 atoms, 1,125 k-points): 14 s on 16 vCPUs (AMD EPYC)."]}}